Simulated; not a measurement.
{"step": "RuH2(PF3)4* → RuH(PF3)4* + H*", "covered_by": "C2H5*, 7 in the cell, or 4.3 a nm²", "face": "RuAl(100)", "about": "Part of a network of reactions for the thermal atomic layer deposition of RuAl on itself. The slab was cut from the crystal at rev-vdW-DF2's lattice (a = 2.993 Å), and is 8.8 Å thick, with its lowest 57% of atoms held and Al outermost. In rev-vdW-DF2 it had the lowest surface energy of 8 endings of 5 low-index faces that aren't polar, each in its smallest cell, at chemical potentials midway between those of the film's equilibria with its two neighbouring solids. In rev-vdW-DF2's tests of this slab with Cl, CO and an adatom, a finer k-mesh than the energies' moved an energy of adsorption by up to 0.02 eV (0.9%), a wider cell (where the site was the same) by 0.02 eV (0.9%), and more held layers by 0.02 eV (1.2%), where the percentages are of those energies' mean size.", "method": "Plane-wave PAW DFT in our DFT code. rev-vdW-DF2 made the structures and vibrations, from starts that learned potentials proposed, and r²SCAN+rVV10, optB88-vdW and RPBE are single points on those structures. optB88-vdW is close kin to rev-vdW-DF2, so their agreement shows little. RPBE has no dispersion, so it binds large fragments too weakly, to the slab and to each other. A star marks what is adsorbed. Energies are electronic, with no zero-point energy unless they say so. PET-MAD ran with D3 dispersion. The slab is Al72Ru54, with its lowest 72 atoms held, in a cell of 1.61 nm² by 27.5 Å, with a dipole correction. Its k-mesh is 2×2 shifted for structures and 3×3 for energies, which are extrapolated from a Gaussian smearing of 0.2 eV. Each energy had a search for lower electronic states. rev-vdW-DF2's also tested for a magnet, and the other methods have spin only where it found one. In a bond or a structure the slab's atoms are marked (s) and the layer's (l), and z is from the slab's highest atom under the layer alone. Atoms count as bonded within 1.22 times the sum of their covalent radii plus 0.1 Å, and hollows of different stacking aren't told apart. Wavenumbers are with the slab held still, so by the reduced mass the stretch of a bond to one of its atoms is too low, by up to about half where that atom is much the lighter. The layer is held still too, so the stretch of a heavy atom's bond to one of its light atoms can be several times too low. The layer's copies are spectators, and whatever the equation names is added to them. Every structure has that same count, which stay whole on the slab but are arranged anew, and its energy is taken against the layer alone, as its own search arranged it, which needn't be the lowest way. What is added can squeeze the spectators into the rest of a small cell, which can cost more than on a wide face at this coverage. Only a metal atom that is added, bare or in a complex, may bond to spectators, and not if one of its ligands is their like. Any other bond to one counts as another species, and so as another step. Whether such a layer would form, or last at a process's temperature, isn't tested here. Each reactant and product is at its lowest found, in a cell of its own with the whole layer. But RuH2(PF3)4* was sought by landing the free molecule, so a lower form may lie behind a barrier. A path may pass through such a form, and the values still count from the given one.", "the_layer_alone_in_rev-vdW-DF2": {"copies_by_their_bonds": {"C to 1 Al": 7}}, "search": "The learned potential PET-MAD began 18 scans and 40 guesses with the bonds half made, tried tops in 64 further arrangements of the spectators, and refined the lowest. DFT tried 3 of its lowest paths, and a lower one may exist. Moves between sites, of the spectators too, are taken to be faster than the step.", "known_errors": ["Against 15 barriers of small molecules on Ru, Rh, Ir and NiAl, derived from measurements (three are those of functionals that match molecular beams, one of them RPBE), the mean absolute error was 0.41 eV (46% of the mean size) in rev-vdW-DF2, 0.50 (55%) in r²SCAN+rVV10, 0.35 (39%) in optB88-vdW and 0.16 (18%) in RPBE. On average rev-vdW-DF2 put the 7 from the gas 0.56 eV (77%) too low, the 5 splittings on the surface 0.29 eV (31%) too low and the 3 recombinations 0.28 eV (22%) too high. In rev-vdW-DF2, 29 differences between them of over 0.2 eV (0.87 on average) were 58% off, and 86% had the right sign. So rev-vdW-DF2 missed our pass mark (0.2 eV and 25%, with differences under 50% off and 85% right in sign). RPBE met it. Trends between faces are barely tested. No measured case had a halogen, a precursor or a large ligand, or was on Mo or a silicide.", "In all 26 whole reactions that were checked against tabulated enthalpies (of metal halides, carbonyls and RuO₄), all four methods put the way from the gaseous precursor to the film too far uphill, by a mean 1.6 to 1.9 eV a molecule (47% to 57% of the mean size). Their spread doesn't show this error, and how it's shared among the steps is unknown.", "That check is of clean faces. Among spectators only two values were checked, water's binding among O on Ru and CO's barrier to burning among O on Rh (with 0.44 of a layer, against the measured 0.5), and the mean absolute error was 0.18 eV (20% of the mean size) in rev-vdW-DF2, 0.33 (37%) in r²SCAN+rVV10, 0.18 (21%) in optB88-vdW and 0.27 (30%) in RPBE. These are too few for a pass.", "A lower arrangement may exist. A fragment that is no step's reactant has seldom had such a start.", "Of 161 random states and tops on covered faces, a search twice as long from another seed found one lower by over 0.1 eV for 29 (18%), by 1.12 eV at most, and only a higher one for 25. It found one for 1 of the 2 that had none.", "In 14 random cases with no spin in the narrower cells, VASP's r²SCAN+rVV10 gave the saddles' heights over their two ends within 0.008 eV of this program's on average (1.0% of their mean size), and 0.04 eV at worst."], "outcome": "The top is a saddle that was converged on DFT's forces, with a negative curvature along its mode. DFT relaxations from its two sides gave the structures before and after it. Those could stop at 0.05 eV/Å, so either may be a shelf and no true minimum.", "top_above_the_reactants_eV": {"covered": {"rev-vdW-DF2": 1.29, "r²SCAN+rVV10": 1.25, "optB88-vdW": 1.21, "RPBE": 3.01, "range": "1.80 eV, 107% of their mean size (0.08 eV without RPBE)"}}, "top_above_the_free_molecule_eV": {"covered": {"rev-vdW-DF2": 0.79, "r²SCAN+rVV10": 0.67, "optB88-vdW": 0.46, "RPBE": 3.34, "range": "2.88 eV, 219% of their mean size (0.33 eV without RPBE)", "signs": "agree"}}, "rates": {"about": "By transition-state theory, at kT/h over the highest in free energy of the top and the two sides, with no tunnelling, diffusion or count of equivalent paths. Where two fragments meet, a constant is per site, and is to be multiplied by both coverages. The adsorbate's atoms vibrate harmonically on a rigid slab, with imaginary modes and those under 50 cm⁻¹ raised to that, which understates the entropy of what is loosely bound. They leave out the layer's own vibrations and the entropy of its arrangements. The products apart have no energy here, so no rise to them is counted.", "°C": [200, 300, 400], "forward": {"rev-vdW-DF2_zero_point_change_to_the_top_eV": -0.15, "rev-vdW-DF2_prefactor_over_the_top_at_300_°C_per_s": "1.7e+12", "log10_rate_constant_per_s": {"rev-vdW-DF2": [0.0, 2.2, 3.8], "r²SCAN+rVV10": [0.5, 2.6, 4.1], "optB88-vdW": [0.9, 3.0, 4.4], "RPBE": [-18.3, -12.9, -9.1], "range": [19.2, 15.9, 13.5], "range_without_RPBE": [0.9, 0.8, 0.6]}}, "from_the_gas": {"about": "Of an ideal gas that is trapped at every collision, and then either leaves or takes this step, on 15 sites a nm². It assumes a free way to where the path begins, which may be a ready hole in the layer, so the real chance may be orders of magnitude lower.", "collisions_per_site_and_s_at_10_Pa": [3800.0, 3400.0, 3200.0], "log10_chance_per_collision_if_the_way_in_is_free": {"rev-vdW-DF2": [-13.4, -12.0, -10.9], "r²SCAN+rVV10": [-12.1, -10.9, -10.0], "optB88-vdW": [-10.0, -9.1, -8.4], "RPBE": [-40.6, -34.4, -30.0], "range": [30.6, 25.3, 21.6], "range_without_RPBE": [3.4, 2.9, 2.5]}}}, "in_rev-vdW-DF2": {"apart": {"RuH2(PF3)4*": "it lies clear of the slab"}, "along_the_path": {"before": {"eV_against_the_top_on_the_structures_mesh": -0.64, "parting_Ru1–H18_Å": 1.65, "bonded": "no bond to the slab"}, "top": {"eV_against_the_top_on_the_structures_mesh": 0.0, "parting_Ru1–H18_Å": 2.15, "bonded": "H to 1 Al"}, "after": {"eV_against_the_top_on_the_structures_mesh": -0.88, "parting_Ru1–H18_Å": 3.35, "bonded": "F to 1 Al (×2); H to 1 Al"}}, "at_the_top": {"bonds_to_the_slab_Å": {"H18–Al(s)": [1.9]}, "own_bonds_Å": {"Ru1–P3": 2.23, "F2–P3": 1.58, "P3–F4": 1.58, "P3–F5": 1.58, "Ru1–P7": 2.27, "F6–P7": 1.58, "P7–F8": 1.58, "P7–F9": 1.58, "Ru1–P11": 2.21, "F10–P11": 1.61, "P11–F12": 1.6, "P11–F13": 1.58, "Ru1–P15": 2.24, "F14–P15": 1.57, "P15–F16": 1.59, "P15–F17": 1.58, "Ru1–H19": 1.67}, "bader_charge_e": -0.82, "bader_charges_e": {"Ru1": 0.11, "F2": -0.79, "P3": 2.41, "F4": -0.79, "F5": -0.79, "F6": -0.8, "P7": 2.36, "F8": -0.79, "F9": -0.79, "F10": -0.84, "P11": 2.3, "F12": -0.84, "F13": -0.79, "F14": -0.79, "P15": 2.37, "F16": -0.84, "F17": -0.79}, "work_function_eV": {"the_layer_alone": 4.21, "with_it": 4.32}, "wavenumbers_cm-1": "586i 22 25 29 32 41 46 49 61 69 72 76 84 90 94 98 171 174 183 200 203 209 214 221 228 284 290 299 321 332 342 347 352 364 365 380 466 477 480 500 617 624 658 698 725 738 774 796 810 813 818 822 839 841 849 870 1756", "to_the_nearest_spectators_Å": ["F16–H(l) 2.30", "F12–H(l) 2.30", "F10–H(l) 2.38"], "structure_Å": "Ru1 0.00 0.00 3.68; F2 -1.08 -1.10 6.64; P3 -1.21 -1.24 5.08; F4 -2.79 -1.15 4.98; F5 -1.09 -2.81 5.00; F6 0.30 3.06 4.97; P7 0.80 1.56 5.11; F8 0.51 1.40 6.66; F9 2.35 1.84 5.23; F10 -1.52 2.62 2.17; P11 -1.68 1.29 3.06; F12 -2.87 0.63 2.21; F13 -2.58 1.96 4.17; F14 3.24 -0.68 4.20; P15 1.87 -1.23 3.67; F16 2.34 -1.79 2.26; F17 1.91 -2.60 4.45; H18 0.84 0.65 1.81; H19 -0.53 -1.10 2.54; Al(s) 1.09 0.85 -0.06; H(l) 3.93 -3.44 2.06; H(l) -4.43 2.32 2.36; H(l) 0.21 4.25 2.28"}}, "notes": ["On the clean face's lowest proposed path DFT found no saddle, as it only falls towards the products, so there is no top to compare.", "In RPBE the reactant lies above the free molecule at this structure, so barriers and rates from that state mean little there."], "doubts": ["Some of these results are doubtful; see the notes after them."], "notes_on_the_results": {"doubts": ["In rev-vdW-DF2 1 of 6 starts of RuH2(PF3)4* didn't stay as they were. The lowest of those became RuH2(PF2)(PF3)3* + F*, 1.27 eV below the given state, which may be short-lived.", "In rev-vdW-DF2 3 of 4 starts of RuH2(PF3)4* on the clean face didn't stay as they were. The lowest of those became RuH2(PF2)2(PF3)2* + 2 F*, 5.17 eV below the given state, which may be short-lived.", "The top had the program's warning on its electronic state: density in vacuum."]}, "run_times": ["a search for a fragment's layers with the learned potential PET-MAD (252 atoms): 12,454 s on 16 vCPUs (Intel Xeon).", "anneals by molecular dynamics, and relaxations with a learned potential, and not DFT (175 atoms): 81 s on one shared H100.", "relaxations with a learned potential, and not DFT (175 atoms): 2 s on one shared H100.", "rev-vdW-DF2 relaxation of a slab in our DFT code, 4 runs (175 atoms): 168 to 831 s each on 16 vCPUs (AMD EPYC, Intel Xeon).", "rev-vdW-DF2 single point on a slab in our DFT code, with a search for lower electronic states, 3 runs (175 to 194 atoms): 68 to 933 s each on 16 vCPUs (AMD EPYC, Intel Xeon).", "a search for a fragment's poses with the learned potential PET-MAD (145 atoms): 1,086 s on 16 vCPUs (AMD EPYC).", "a search for a step's saddles with the learned potential PET-MAD, 2 runs (145 to 194 atoms): 2,415 to 4,267 s each on 16 vCPUs (AMD EPYC).", "a search for a fragment's poses among spectators with the learned potential PET-MAD (194 atoms): 1,544 s on 16 vCPUs (Intel Xeon).", "rev-vdW-DF2 search for a saddle and its ends in our DFT code, with the learned potential PET-MAD choosing the steps (194 atoms): 11,173 s on 16 vCPUs (Intel Xeon).", "r²SCAN+rVV10 single point on a slab in our DFT code, with a search for lower electronic states, 2 runs (175 to 194 atoms): 712 to 1,017 s each on 16 vCPUs (Intel Xeon).", "optB88-vdW single point on a slab in our DFT code, with a search for lower electronic states, 2 runs (175 to 194 atoms): 215 to 296 s each on 16 vCPUs (Intel Xeon).", "RPBE single point on a slab in our DFT code, with a search for lower electronic states, 2 runs (175 to 194 atoms): 128 to 145 s each on 16 vCPUs (Intel Xeon).", "rev-vdW-DF2 force constants of an adsorbate by finite differences in our DFT code, 4 runs (194 atoms): 1,030 to 3,031 s each on 16 vCPUs (Intel Xeon)."]}